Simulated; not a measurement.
{"formula": "MoN", "space_group": "P-6m2", "property": "phonon-limited electrical resistivity", "method": {"name": "An attempt at harmonic phonons and their coupling to the electrons by linear response in r²SCAN, without spin–orbit coupling, and then at the Boltzmann equation, whose result our own script scales to the converged plasma energy", "program": "dft", "known_error": "In our tests, several metals that have been made had an imaginary phonon in PBEsol, and of the 48 that didn't, three had one in r²SCAN."}, "notes": ["The DFT code relaxed the crystal again in r²SCAN, where its volume is the same. Linear response gave its harmonic phonons and their coupling to the electrons, on a mesh that stands for a supercell 14 Å wide. The electrons' smearing of 0.4 eV, with which the phonons were calculated, can hide a weak charge-density wave."], "caution": "Some of these results are doubtful; see the notes after them.", "structure": {"cell": {"a": 2.862, "c": 2.84}, "sites": [["Mo", "1a", 0, 0, 0], ["N", "1d", "1/3", "2/3", 0.5]], "relaxed_in": "r²SCAN", "starting_structure": "a calculated one from the Open Quantum Materials Database"}, "values": {"resistivity_300K_microohm_cm": null}, "ground_state": {"method": "r²SCAN", "program": "dft", "energy_above_hull_meV_per_atom": 140, "magnetic_order": "none"}, "notes_on_the_results": {"notes": ["No value is given. In r²SCAN it has an imaginary harmonic phonon, of 11.5i meV at q = (0.33, 0.33, 0) in the reciprocal axes of the cell that is given. The crystal may distort, or be held by its atoms' own motion, or the functional may be wrong. In that phonon, N has 100% of the atoms' mean square displacement. That displacement is 100% along c. Of the mean square motion between N and its nearest neighbours (Mo), 42% is along the bonds and the rest across them. The run stops at the first phonon past about 2.5i meV, so any that it hadn't reached may be more strongly imaginary. There were 2 runs, in which the phonons' mesh, the k-points and the Fermi surface's mesh stood for supercells of the following widths. At 14, 43 and 97 Å, some phonons came out imaginary between the calculated wavevectors, and λ was 1.32. The run at 17, 34 and 114 Å gave this result. The last run that gave numbers is the one at 14, 43 and 97 Å.", "The run's numbers follow all the same. They may be far off.", "By the Boltzmann equation, phonons give a perfect crystal 23.1 μΩ cm at 300 K, as the inverse of its mean conductivity. It is 24.7 in the plane of a and b, and 20.5 along c.", "Carriers, in r²SCAN: a plasma energy of 7.80 eV, 0.52 states per eV per atom at the Fermi level, and a root mean square speed of 0.67 × 10⁶ m/s. The plasma energy is a root mean square over directions. It is 7.36 in the plane of a and b, and 8.61 along c.", "Scattering: λ = 1.32, and λ_tr = 1.39 with each collision counted by how much it turns the current. Half of λ_tr comes from phonons under 25.1 meV. The lifetime, by Drude's formula, is 3.48 fs.", "In μΩ cm, the resistivity is 1207 λ_tr over the square of the plasma energy in eV, times 0.87 for how fully 300 K excites the phonons, and times 0.96 for the rest: the current favours the states that scatter least, and the bands change within kT of the Fermi level. With only the temperature and the phonons' excitation changed, as in Ziman's formula, it rises by 0.416% per K at 300 K, and falls to 2.2 μΩ cm at 77 K, where that formula errs high. Half of the resistivity at 77 K comes from phonons under 20.2 meV.", "The mean free path, weighted by the current, is 2.58 nm. That is so short that a real crystal's resistivity would begin to saturate, below this value. A square wire 8 nm wide along c, the best of three directions at right angles, would have 24.8 μΩ cm, if its walls scatter every electron diffusely. Wires in other directions may differ: in our two tests on cubic metals, they gave up to 7% more in NiAl, and about twice as much in ReO₃.", "By Drude's formula, the resistivity is scaled from the plasma energy on the Fermi surface's mesh to the converged one. The mean free path isn't scaled, and its change with the mesh isn't given. With an eighth of the points on the mesh for the Fermi surface, the resistivity comes out within 1%, and the wire's differs by 5%. The full mesh's density of states is within 3% of the converged one. These numbers are from the run at 14, 43 and 97 Å. The phonons were calculated directly at none of the wavevectors that would double the primitive cell, so an instability there could be missed. The usual correction of the interpolated phonons, from the Fermi surface's mesh, couldn't be had, so they are interpolated plainly, which can put λ a fifth or more off.", "Its λ is over 1.3, and one so large is often overstated. In our test, three compounds with one got about two to four times the λ that measurements give. The resistivity rises with λ.", "The remaining notes are on the crystal's structure and ground state.", "Another structure of this formula, a measured one (COD 1532798) in space group P6_3mc, lies 107 meV per atom below the crystal."]}, "run_times": {"this_property": ["r²SCAN single point (2 atoms, 8×8×8 k-mesh): 3 s on 4 vCPUs (AMD EPYC).", "r²SCAN relaxation, 2 runs (2 atoms, 4 steps): 6 s (5,202 k-points) and 10 s (23×23×23 k-mesh) on 4 vCPUs (AMD EPYC).", "r²SCAN DFPT electron–phonon coupling with its ground state, Boltzmann resistivity and Eliashberg equations (2 atoms, 15×15×15 k-mesh, 5×5×5 q-mesh, 34×34×34 fine k- and q-mesh): 22 min on 16 vCPUs (AMD EPYC).", "r²SCAN DFPT electron–phonon coupling with its ground state, Boltzmann resistivity and Eliashberg equations, stopped early after an imaginary phonon (2 atoms, 12×12×12 k-mesh, 6×6×6 q-mesh): 2.8 min on 16 vCPUs (AMD EPYC).", "Together these used 6.7 vCPU-hours."]}}